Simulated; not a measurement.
{"formula": "BaGaThN3", "space_group": "P2_1/m", "property": "relaxed structure and formation energy", "method": {"name": "r²SCAN", "program": "our DFT code", "known_error": "On compounds other than oxides and halides in our tests, it missed measured formation enthalpies by 0.06 eV per atom and volumes by 1.6% on average. Its competing phases and elements may have used any of our builds. Put on one zero, their energies agreed within 0.13 meV per atom in nine of ten, but about one magnetic run in fifty ended in another state."}, "notes": ["A learned potential took the relaxation's first steps, and DFT finished it. No distortion of lower symmetry was looked for, except any that an order of spins or orbitals brings, so the crystal may be unstable against one.", "The values with spin–orbit coupling rest on a further run, with no atom moved. All the others leave it out. In our tests on ThN and ThTe, the coupling raised the formation energy by 0.01 eV per atom in our DFT code, but by 0.06 and 0.03 in VASP.", "The hull is built from a list of measured and predicted phases of these elements, in the same method. Most of those were relaxed by a learned potential and then loosely by DFT, which in a few left the potential's cell as it was.", "In our tests the cohesive energies of Th to Cm missed by up to 1 eV per atom.", "A label such as N1 counts that element's sites, in the structure's order.", "The formation energy is relative to bcc Ba, α-Ga, fcc Th and N₂ molecules.", "Our list of phases has no other structure of this formula, so none was compared.", "Thorium has no stable isotope, so this crystal is radioactive.", "The gap in r²SCAN is typically 20 to 30% too narrow, by our tests.", "With spin–orbit coupling a gap in r²SCAN is usually too narrow, so it needn't be nearer the real one than the gap without."], "values": {"formation_energy_eV_per_atom": -1.088, "energy_above_hull_meV_per_atom": 80, "cohesive_energy_eV_per_atom": 5.28, "band_gap_eV": 1.51, "gap_is_direct": false, "least_direct_gap_eV": 1.89, "density_g_per_cm3": 7.04, "volume_Å3_per_atom": 18.92, "magnetic_order": "none", "formation_energy_with_spin_orbit_eV_per_atom": -1.088, "band_gap_with_spin_orbit_eV": 1.37, "least_direct_gap_with_spin_orbit_eV": 1.83, "dimensions_of_bonding": 3, "is_polar": false, "nearest_neighbours_Å": {"Ga–N": 1.89, "Th–N": 2.32, "Ba–N": 2.73}, "neighbours": {"Ba": "7 N at 2.73 to 3.17 Å [1 more N at 3.74 Å]", "Ga": "4 N (1 at 1.89, 1 at 1.97 and 2 at 2.06 Å), 2 Ga at 2.71 Å and 2 Th at 3.13 Å", "Th": "6 N at 2.32 to 2.76 Å, 2 Ga at 3.13 Å and 4 Th (2 at 3.64 and 2 at 3.66 Å)", "N1": "3 Ga (1 at 1.97 and 2 at 2.06 Å), 1 Th at 2.76 Å and 2 Ba at 3.13 Å", "N2": "1 Ga at 1.89 Å, 2 Th at 2.49 Å and 3 Ba (1 at 2.73 and 2 at 3.17 Å)", "N3": "3 Th (1 at 2.32 and 2 at 2.43 Å) and 2 Ba at 2.89 Å"}, "shortest_distances_of_other_pairs_Å": {"Ba–Ga": 3.36, "Ba–Ba": 3.66, "Ba–Th": 3.76}, "lowest_mixture_of_other_formulas": [{"formula": "BaThN2", "space_group": "P6_3/mmc", "share_of_atoms": 0.667, "formation_energy_eV_per_atom": -1.425, "structure_is_from": "the Materials Project"}, {"formula": "GaN", "space_group": "P6_3mc", "share_of_atoms": 0.333, "formation_energy_eV_per_atom": -0.653, "structure_is_from": "the Materials Project"}], "energy_above_that_mixture_meV_per_atom": 80}, "structure": {"cell": {"a": 7.893, "b": 3.659, "c": 7.993, "beta": 100.38}, "sites": [["Ba", "2e", 0.2003, 0.25, 0.1779], ["Ga", "2e", 0.608, 0.25, 0.0873], ["Th", "2e", 0.1662, 0.25, 0.6416], ["N", "2e", 0.4849, 0.25, 0.8506], ["N", "2e", 0.8508, 0.25, 0.1514], ["N", "2e", 0.8683, 0.25, 0.5625]], "relaxed_in": "r²SCAN", "before_relaxation": {"source": "a calculated one from the Alexandria database", "space_group": "P2_1/m", "cell": {"a": 7.97, "b": 3.69, "c": 8.025, "beta": 100.81}, "sites": [["Ba", "2e", 0.2018, 0.25, 0.1807], ["Ga", "2e", 0.6091, 0.25, 0.087], ["Th", "2e", 0.1642, 0.25, 0.6434], ["N", "2e", 0.4838, 0.25, 0.8483], ["N", "2e", 0.8523, 0.25, 0.1517], ["N", "2e", 0.8679, 0.25, 0.5595]]}}, "notes_on_the_results": {"notes": ["Through its 7 N, Ba shares faces with 2 Ba, edges with 2 Ba, 3 Ga and 4 Th, and corners with 3 Ga and 6 Th. Through its 4 N, Ga shares edges with 3 Ba, 2 Ga and 2 Th, and corners with 3 Ba, 2 Ga (Ga–N–Ga 125°) and 1 Th. Through its 6 N, Th shares edges with 4 Ba, 2 Ga and 4 Th, and corners with 6 Ba and 1 Ga.", "No moments survive from a start with parallel spins.", "The band gap is indirect, from the zone-boundary point k = (0.5, 0.5, 0) to Γ. The least direct gap lies at Γ. Here k is in the reciprocal axes of the conventional cell."]}, "run_times": {"relaxation_and_ground_state": ["The learned potential PET-MAD, first guess at the structure, which DFT may not use (12 atoms): 12 s on 4 vCPUs (AMD EPYC).", "Our DFT code, r²SCAN single point, 3 runs (12 atoms): from 9 s (48 k-points, spin-polarised) to 14 s (150 k-points) on 4 vCPUs, summing to 33 s.", "Our DFT code, r²SCAN relaxation (12 atoms, 48 k-points, 6 steps): 10 s on 4 vCPUs (AMD EPYC).", "Our DFT code, r²SCAN single point with band energies (12 atoms, 48 k-points, bands at 93 k-points): 5 s on 16 vCPUs (AMD EPYC).", "Our DFT code, r²SCAN single point with band energies (12 atoms, 48 k-points, bands at 20 k-points): 7 s on 4 vCPUs (AMD EPYC).", "Our DFT code, r²SCAN+SOC single point with band energies, 2 runs (12 atoms, 24 k-points): 9 s (bands at 12 k-points) and 17 s (with a search for the band edges over many further k-points) on 16 vCPUs (Intel Xeon).", "Together these used 12 vCPU-minutes."]}}